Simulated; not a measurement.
{"formula": "BaMg3TiN4", "space_group": "Cm", "property": "point defect", "of": {"defect": "Ti on Mg's site", "site": ["Mg", "2a", 0.651, 0, 0.8303]}, "method": {"name": "r²SCAN supercell at one k-point, searched from several starting structures in PBEsol, corrected for its size, and set against HSE06's band edges", "program": "VASP 6.6.1, with our DFT code for the band edges and the permittivity, and pydefect 0.10.1 for the correction"}, "notes": ["Where Ti has a partly filled d or f shell, its levels are less sure, since r²SCAN misplaces such a shell.", "Each charge's spin was chosen at a k-point that splits degenerate levels, and in PBEsol unless another came close there, so a higher one may be the true one. Only the nearest neighbours are listed, so longer bonds may be left out. HSE06 often makes so wide a gap too narrow, by a few tenths of an eV or, in the widest, by over 2 eV, so levels may lie further from one edge or both than is given, and one just inside the true gap may be missed. The edges' error also passes into the formation energies of charged states, and of those with a shallow or localised carrier.", "The remaining notes are on the crystal's structure and ground state.", "The gap in r²SCAN is typically 20 to 30% too narrow, by our tests."], "caution": "Some of these results are doubtful; see the notes after them.", "values": {"host_band_gap_eV": 3.33, "stable_charges": [2, 1, 0], "transition_levels": [{"charges": "+2/+1", "above_valence_band_eV": 2.44, "below_conduction_band_eV": 0.89, "kind": "electron localised at the defect"}, {"charges": "+1/0", "above_valence_band_eV": null, "below_conduction_band_eV": null}], "formation_energy_with_fermi_level_at_valence_band_top_eV": {"+2": -3.64, "+1": -1.2, "0": 2.04, "-2": 9.0}, "formation_energy_with_fermi_level_in_mid_gap_eV": -0.31, "growth_for_these_energies": {"favours_the_defect": "most", "chemical_potentials_from_elements_at_0_K_eV": {"Ti": -1.85, "Mg": -0.14}, "in_equilibrium_with": ["elemental Ba", "solid MgTiN₂ from the Materials Project"]}, "opposite_growth": {"chemical_potentials_from_elements_at_0_K_eV": {"Ti": -3.62, "Mg": -0.85}, "in_equilibrium_with": ["N₂ gas at 1000 K and 1 bar", "solid Mg₃N₂ from the Materials Project", "solid Ba₅Ti₂N₆ from the Materials Project"], "adds_to_formation_energy_eV": 1.06}, "unpaired_electrons": {"+2": 0, "+1": 1, "0": 2}, "capture_of_a_carrier": {"charge_before": 1, "captures": "hole", "zero_phonon_line_eV": 2.44, "relaxation_energy_eV": 0.39, "mean_phonon_energy_meV": 72, "huang_rhys_factor": 5.4, "classical_barrier_to_nonradiative_capture_eV": 2.74, "emission_peak_if_radiative_eV": 2.05, "emission_width_at_300_K_eV": 0.42}}, "structure": {"cell": {"a": 11.807, "b": 3.516, "c": 8.434, "beta": 134.28}, "sites": [["Ba", "2a", 0, 0, 0], ["Mg", "2a", 0.1848, 0, 0.5553], ["Mg", "2a", 0.3748, 0, 0.1948], ["Mg", "2a", 0.651, 0, 0.8303], ["Ti", "2a", 0.8204, 0, 0.4572], ["N", "2a", 0.2541, 0, 0.8546], ["N", "2a", 0.4044, 0, 0.6183], ["N", "2a", 0.62, 0, 0.3696], ["N", "2a", 0.7781, 0, 0.1967]], "relaxed_in": "r²SCAN", "starting_structure": "a calculated one, made by putting other elements into a structure from the Materials Project or the Crystallography Open Database and relaxing it with the learned potential PET-OMat"}, "ground_state": {"method": "r²SCAN", "program": "our DFT code", "energy_above_hull_meV_per_atom": 0, "magnetic_order": "none"}, "notes_on_the_results": {"notes": ["Charges from +2 to −2 were calculated, in a supercell of 72 atoms whose images lie 11.0 Å apart. There, at one mean-value k-point, away from Γ, VASP relaxed 23 defect structures with PBEsol, and then, with r²SCAN, the best at each charge that the defect held. A relaxation stops, often at its first step in the second functional, once it is predicted to gain under 4 meV more in the first or 8 meV in the second, and that gain is counted. One that runs out of steps may have up to 50 meV left. The size correction (after Kumagai and Oba) uses a static permittivity of 14.8 to 17.2 by axis. Of three sites it is on the one that is lowest at a charge of +2, by 0.24 and 0.56 eV in PBEsol. Its other charges were started only there, and on another site its levels may differ.", "Aligned by the mean electrostatic potential, HSE06's valence-band top lies 0.51 eV below r²SCAN's, and its conduction-band bottom 0.21 eV above r²SCAN's, whose gap is 2.61 eV with the supercell's settings. Unless it is said below, a deep level stays put while those edges move, so its depth changes by that edge's shift.", "At the level (+2/+1) the electron is localised on a single Ti (one with 4 N neighbours). Its energy is taken from the orbital that it fills, in the distorted cell with that orbital empty, since r²SCAN would spread it out, and moves with the conduction-band bottom from r²SCAN to HSE06. The level (+1/0) isn't settled, since if the localised electron comes out too deep, it comes out too near the conduction band. The crossing (+2/0) doesn't depend on that, and lies 2.84 eV above the valence-band top. At a charge of 0 the electron has a wide orbital made of the band's own states, so that electron's energy is counted from the conduction-band bottom, and moves with it from r²SCAN to HSE06.", "At a charge of +2, it has 4 N at 1.91 to 2.03 Å, where Mg had 4 N at 2.07 to 2.31 Å. At a charge of 0, with two unpaired electrons and 43% of the atoms' spin on two Ti, it has 4 N at 1.94 to 2.04 Å, where Mg had 4 N at 2.07 to 2.31 Å. At a charge of +1 the defect has the localised electron. 54% of its orbital is on one Ti, with 20% on another Ti nearby. The first Ti's 4 bonds to N, of 1.91 to 2.03 Å, lengthen by between 0.02 and 0.06 Å.", "At a charge of −2 it or the atoms near it can rearrange, but the best such structure that was found misses being stable by 0.30 eV where it comes nearest: it has 3 N at 1.95 Å, where Mg had 4 N at 2.07 to 2.31 Å (of which 1 N is now 2.89 Å away), and lies 0.3 Å off the site.", "At a charge of +1 the defect can capture a hole from the valence-band top, which frees 2.44 eV. The atoms then move, by 1.5 amu^½ Å in mass-weighted distance, and give 0.39 eV to phonons, so the emission peaks at 2.05 eV. Of that relaxation, 0.18 eV is the correction for the cell's size, mostly for the ions' polarisation beyond it. The motion and its forces are only those within the cell. By the forces that set off that motion, the phonons' mean energy is 72 meV, and so the Huang–Rhys factor is 5.4. That makes the band 0.39 eV wide at half its height in the cold, and 0.42 eV at 300 K. The two states' parabolas cross 2.7 eV up, which is the classical barrier to capture without light. Any error in HSE06's gap passes into these energies. Stiff modes rule the phonons' mean energy, so the Huang–Rhys factor is a lower bound. This isn't the light of a transition within Ti's own d or f shells, which wasn't calculated. The hole is taken from its band's edge, though by this method it first traps itself in this crystal, by 0.18 eV, which would lower the zero-phonon line by as much. In our tests in GaN, this method's emission peaks were 0.15 to 0.9 eV too low.", "Whether the perfect crystal traps an electron as deeply isn't known.", "These numbers aren't settled, and are only for information. Counted from the valence-band top, the runs put the level (+1/0) at 3.24 eV.", "With the Fermi level at the valence-band top, the formation energy is 5.46 eV at a charge of −1. By these runs that charge is never stable, and in a larger cell the defect may not keep it.", "N₂ is taken as no richer than at 1000 K and 1 bar, and all else is at 0 K. With the Fermi level less than 1.82 eV above the valence-band top its energy is below zero, so it would form until it had pushed the Fermi level back."], "on_the_method": {"known_error": "This sort of defect wasn't checked systematically, but donors' levels deeper than 0.1 eV were 0.4 eV from measured ones on average, and anion vacancies' 0.6 eV; formation energies were 0.5 eV off for Schottky and Frenkel pairs, nearly all in halides, and a like calculation of neutral oxygen vacancies was 0.8 eV off."}}, "run_times": {"this_property": ["Our DFT code, r²SCAN single point (9 atoms, 81 k-points): 16 s on 4 vCPUs (Intel Xeon).", "Our DFT code, HSE06 single point with band energies (9 atoms, 81 k-points, bands at 8 k-points): 83 s on 16 vCPUs (AMD EPYC).", "Our DFT code, r²SCAN single point with band energies (9 atoms, 192 k-points, bands at 4 k-points): 18 s on 4 vCPUs (Intel Xeon).", "Our DFT code, r²SCAN DFPT Γ-point phonons, permittivity and Born charges with their ground state (9 atoms, 144 k-points, further k-points of its own for the field's response): 22 s on 16 vCPUs (AMD EPYC).", "pydefect, finite-size charge corrections, 27 runs: 2 to 3 s each on 4 vCPUs (AMD EPYC), summing to 59 s.", "Its runs, timed or not, include those on the perfect crystal, and any on an element, but not those behind its hull of competing phases."]}}